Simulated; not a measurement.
{"formula": "Y2GeBr2", "space_group": "P-3m1", "property": "spin–orbit splittings at the band edges", "method": {"name": "r²SCAN with spin–orbit coupling", "program": "dft", "known_error": "In our tests on 11 semiconductors with no atom heavier than tellurium, r²SCAN's split-off energies were typically 5% under the measured ones (in Carrier and Wei, arXiv:cond-mat/0403409), while its gaps are usually too narrow, and its spin splittings have had only one test against measurement (Sakano et al., arXiv:1205.3005)."}, "notes": ["The bands, and so the gap, were made self-consistent with spin–orbit coupling, with no atom moved.", "The crystal has an inversion, which with time reversal keeps every level twofold, so no band's spins are split."], "caution": "The crystal's structure or ground state is in some doubt; see the notes after the results.", "values": {"r²SCAN_gap_without_the_coupling_eV": 0.32, "r²SCAN_gap_with_the_coupling_eV": 0.26, "valence_top_at": "Γ", "conduction_bottom_at": "M", "valence_spin_splitting_meV": 0, "valence_spin_splitting_coefficient_α_eV_Å": 0, "conduction_spin_splitting_meV": 0, "conduction_spin_splitting_coefficient_α_eV_Å": 0}, "structure": {"cell": {"a": 4.119, "c": 9.796}, "sites": [["Y", "2d", "1/3", "2/3", 0.1621], ["Ge", "1a", 0, 0, 0], ["Br", "2d", "1/3", "2/3", 0.6594]], "relaxed_in": "r²SCAN+rVV10", "starting_structure": "a calculated one from the Alexandria database"}, "ground_state": {"method": "r²SCAN+rVV10", "program": "dft", "energy_above_hull_meV_per_atom": 0, "magnetic_order": "none"}, "notes_on_the_results": {"notes": ["Without the coupling, neither edge is a threefold level that lies clear of the other bands, so no split-off energy is given.", "The remaining notes are on the crystal's structure and ground state.", "In r²SCAN+rVV10, a gap as narrow as this crystal's is often half the real one, or less."]}, "run_times": {"this_property": ["r²SCAN single point, 2 runs (5 atoms): 5 s (72 k-points) and 7 s (243 k-points) on 4 vCPUs (Intel Xeon).", "r²SCAN single point with band energies, 2 runs (5 atoms, 243 k-points): 5 s (bands at 26 k-points) and 8 s (bands at 111 k-points) on 4 vCPUs (Intel Xeon).", "r²SCAN+SOC single point with band energies (5 atoms, 144 k-points, with a search for the band edges over many further k-points): 5 s on 16 vCPUs (Intel Xeon).", "Together these used 3.0 vCPU-minutes."]}}